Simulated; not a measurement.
{"formula": "Ag2CdGeS4", "space_group": "I-42m", "property": "surface energy and band edges", "of": {"face": "(1 0 1)", "terminations": ["half a plane of Cd, with S at 0.81 Å beneath it as cut", "half a plane of Cd, with S at 0.81 Å beneath it as cut"]}, "method": {"name": "r²SCAN on a slab, with HSE06 for the band edges that are marked so", "program": "dft", "known_error": "In our tests on ten faces, ionisation energies were on average 0.4 eV off in HSE06 and 0.8 in r²SCAN, and up to 1.1 and 1.7 too low (MgO), and seven faces' affinities 0.3 and 0.4 eV off on average, and up to 0.9 and 1.2; the surface energy is untested."}, "notes": ["The cut leaves half of one plane on each side, and a face that ends in a whole plane can have very different values.", "The cut breaks 5.5 Ag–S (2.54 Å) and 5.5 Cd–S (2.57 Å) bonds per nm², for the two new faces together.", "The slab's two sides end in the same planes, but their atoms may lie differently, so its energy and stress are their means, and any pair of numbers has one for each.", "The slab is bare and stoichiometric. A learned potential (PET-OMat) chose its cut and starting positions, from which r²SCAN relaxed it, with its middle held. A reconstruction may have been missed.", "The remaining notes are on the crystal's structure and ground state.", "r²SCAN puts Cu's and Ag's filled d levels too high, so such a compound's gap is typically 0.6 to 1.1 eV too narrow, and can close."], "caution": "Some of these results are doubtful; see the notes after them.", "values": {"mean_surface_energy_J_per_m2": 0.46, "ionisation_energy_eV": [5.66, 5.7], "electron_affinity_eV": [4.71, 4.74], "ionisation_energy_hse06_eV": [6.11, 6.14], "electron_affinity_hse06_eV": [4.47, 4.5], "mean_tensile_surface_stress_averaged_over_directions_N_per_m": -0.1, "outer_atoms_move_out_from_slab_middle_A": [{"Cd": -1.31}, {"Cd": -1.3}]}, "structure": {"cell": {"a": 5.607, "c": 11.712}, "sites": [["Ag", "4d", 0, 0.5, 0.25], ["Cd", "2a", 0, 0, 0], ["Ge", "2b", 0, 0, 0.5], ["S", "8i", 0.2248, 0.2248, 0.3848]], "relaxed_in": "r²SCAN", "starting_structure": "a calculated one from the Alexandria database", "slab": {"atoms": 64, "thickness_A": 20.2, "surface_cell": {"a": 7.07, "b": 10.62, "gamma": 104.3}}}, "ground_state": {"method": "r²SCAN", "program": "dft", "energy_above_hull_meV_per_atom": 15, "magnetic_order": "none"}, "notes_on_the_results": {"notes": ["Relaxing moves Cd atoms by up to 1.5 Å, so the values are of a face that has rearranged, and may no longer end as it was cut.", "Another cut of this face gives 0.52 J/m².", "The remaining notes are on the crystal's structure and ground state.", "The crystal lies 15 meV per atom above another structure of this formula, one from the Materials Project in space group Pna2_1."]}, "run_times": {"this_property": ["The learned potential PET-OMat, first guess at the structure, which DFT may not use (8 atoms): 11 s on 4 vCPUs (AMD EPYC).", "The learned potential PET-OMat, screening and relaxations of candidate slabs, 3 runs (at most 128 atoms): from 86 s (1 face) to 6.5 min (13 faces) on 16 vCPUs (AMD EPYC), summing to 9.7 min.", "r²SCAN relaxation in a fixed cell, 8 runs (cell with vacuum): from 18 s (24 atoms, 16 k-points, 5 steps) to 2.1 min (64 atoms, 12 k-points, 7 steps) on 16 vCPUs (AMD EPYC), summing to 8.3 min.", "r²SCAN single point, 6 runs: from 20 s (8 atoms, 150 k-points) to 51 s (24 atoms, 25 k-points, cell with vacuum) on 4 vCPUs (AMD EPYC), summing to 3.6 min.", "r²SCAN single point, 18 runs: from 13 s (32 atoms, 6 k-points, cell with vacuum) to 6.3 min (96 atoms, 30 k-points, cell with vacuum) on 16 vCPUs, summing to 22 min.", "r²SCAN single point with band energies, 4 runs (cell with vacuum): from 34 s (32 atoms, 25 k-points, bands at 28 k-points) to 2.0 min (64 atoms, 12 k-points, bands at 17 k-points) on 16 vCPUs (AMD EPYC), summing to 5.9 min.", "r²SCAN single point with band energies, 2 runs (8 atoms, bands at 1 k-point): 10 s (75 k-points) and 11 s (5×5×5 k-mesh) on 4 vCPUs (AMD EPYC).", "HSE06 single point with band energies (8 atoms, 75 k-points, bands at 2 k-points): 18 s on 16 vCPUs (AMD EPYC).", "HSE06 single point, 4 runs (cell with vacuum): from 45 s (24 atoms, 9 k-points) to 3.5 min (48 atoms, 6 k-points) on 16 vCPUs (AMD EPYC), summing to 8.8 min.", "Together these used 15 vCPU-hours.", "These runs were for 5 cuts of its faces together."]}}